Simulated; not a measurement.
{"formula": "MnTi4N5", "space_group": "I4/m", "property": "magnetocrystalline anisotropy and orbital moments", "method": {"name": "r²SCAN with spin–orbit coupling, in the projected form, by second variation, summed by tetrahedra", "program": "dft", "known_error": "On 20 ferromagnetic metals in our tests, given their measured structures and orders, it had the measured easy direction for 16 and the anisotropy constant within a factor of two for 10, but another order can reverse its sign. r²SCAN has no unique form for spins that can tilt. On 60 random magnets with small cells, in the DFT code but with smearing, older PAW data and coarser k-meshes, the spin–orbit part in its multicollinear form, which we trust less, differed from the projected form's by a median of 21%, and had the other sign for 6. In the projected form, second variation came within 10% of self-consistent runs for 56 of the 58 of those that had both."}, "notes": ["The anisotropy is for 0 K, and includes the dipolar energy. We haven't tested the orbital moments against measurements.", "An element's sites are numbered as they come in the structure.", "The remaining notes are on the crystal's structure and ground state.", "r²SCAN can give a metal moments that are too large, or that the real one lacks, and can choose the wrong order."], "values": {"anisotropy_constant_MJ_per_m3": 0.11, "anisotropy_energy_meV_per_magnetic_atom": 0.067, "easy_axis": "[1 −1 0]", "hard_axis": "c", "direction_is_clear_of_the_k_point_error": true, "orbital_moments_μB": {"spins along [1 −1 0]": {"Mn": -0.004}, "spins along [110]": {"Mn": -0.004}}}, "structure": {"cell": {"a": 6.726, "c": 4.213}, "sites": [["Mn", "2a", 0, 0, 0], ["Ti", "8h", 0.1995, 0.3937, 0], ["N", "2b", 0, 0, 0.5], ["N", "8h", 0.1001, 0.6947, 0]], "relaxed_in": "r²SCAN", "starting_structure": "a calculated one from the Alexandria database"}, "ground_state": {"method": "r²SCAN", "program": "dft", "energy_above_hull_meV_per_atom": 21, "magnetic_order": "antiferromagnetic"}, "notes_on_the_results": {"notes": ["In the calculated order, spins are parallel out to 4.21 Å, and opposed in half of the Mn–Mn pairs at 5.20 Å and in all at 6.73 Å. The real crystal's pattern can be another.", "Spin–orbit coupling is added to the collinear state by second variation. In r²SCAN the spin moments within atomic spheres are Mn ±3.54; Ti ±0.05 and ±0.01; N2 ±0.04 μB.", "The easiest direction is [1 −1 0]. Spins along [110] cost 0.067 meV per magnetic atom more, and along c, the hardest, 0.117. The barrier between the first two is K = 0.112 MJ/m³, to within about 0.001 from the k-points and how they are summed. The order has less symmetry than the crystal, and this is for the domain whose spins are reversed by the shortest step along [111] and kept by that along [1 −1 1].", "In meV per magnetic atom, the energy along [110] less that along [1 −1 0] is made of +0.013 from spin–orbit coupling in second variation with smearing, +0.000 from removing the smearing and +0.053 from the dipolar fields between the atoms (without a sample's shape). Half the change in each element's spin–orbit energy is Mn +0.010, Ti +0.003, N +0.000. That splits what two elements cause together equally between them, and would add up to the first part if second order were exact.", "Orbital moments are means over a site's atoms, projected on orthogonalised (Löwdin) atomic orbitals, in second variation, and positive where parallel to the atom's spin.", "The dipolar part is summed over the spin density of the run without spin–orbit coupling. It leaves out each atom's field on itself, taking an atom to be all the points that lie nearest to it.", "In its projected form, r²SCAN sees the spin density only along the direction that is being tested, so a tilt of the spins away from that direction has no exchange field.", "The finest k-mesh has 1,536 points. The directions' energies are summed on it by tetrahedra, which have no smearing but converge more slowly with the k-mesh. The density, the spin and orbital moments and the elements' shares have a Gaussian smearing of 0.1 eV. The PAW data and the cutoff, of 561 eV, are the defaults of the DFT code."]}, "run_times": {"this_property": ["r²SCAN single point (20 atoms, 192 k-points, spin-polarised): 23 s on 8 vCPUs (Intel Xeon).", "NumPy and SciPy, dipolar sum over the spin density: 7 s on 8 vCPUs (Intel Xeon).", "r²SCAN single point with force-theorem magnetic anisotropy, continued from the converged state, 2 runs (20 atoms, 192 k-points, spin-polarised): 95 s and 6.0 min (1,536-point k-mesh for the non-self-consistent bands) on 8 vCPUs (Intel Xeon).", "Together these used 64 vCPU-minutes."]}}